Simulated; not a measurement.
{"formula": "ZnSiN2", "space_group": "Pna2_1", "property": "barrier to an ion's migration", "of": {"ion": "Zn", "charge": 2, "mechanism": "vacancy", "path": "the easiest"}, "method": {"name": "r²SCAN in a supercell, on paths from nudged elastic bands in the learned potential PET-MAD", "program": "The DFT code, with UPET 0.3.1 and ASE 3.30 for the paths", "known_error": "For doubly charged ions in crystals without moments we have compared only four barriers with measurements, which plain r²SCAN missed by 0.1 to 0.3 eV, three of them too low."}, "notes": ["The barrier is the least energy, above the lowest form of one isolated vacancy, at which the hops that were found join into an endless path. The energy to make the vacancy, its binding to other defects, and zero-point motion are left out.", "The supercell has 64 atoms and repeats every 9.6 Å, with the crystal's lattice held. The vacancy is made by removing Zn²⁺, against a uniform background charge, so no polaron goes with it.", "The potential's own values, the neighbours at the saddle and the size corrections come from structures that the learned potential PET-MAD relaxed and DFT didn't. The potential was trained on r²SCAN, and has no notion of charge.", "Each energy has its own size correction, for the strain between the defect and its periodic copies, which the potential finds in a cell of 256 atoms. By a sum over point charges, the charge's interaction with its copies makes the barrier too high by about 0.8 eV divided by the static permittivity, which wasn't calculated.", "Fixed settings of the search for hops, unless a run says otherwise: BFGS relaxes the defect's forms to 0.015 eV/Å or for 150 steps, whichever comes first. A band starts with 5 to 9 images between its ends, and has springs of 1 eV/Å² and the improved tangent. FIRE moves it to 0.3 eV/Å or for 25 steps, and then, with its top image climbing and looser limits for the others, to 0.04 eV/Å or for 80 steps. A band that passes a resting place is split there. A top image that hasn't settled is then moved on its own, by BFGS. A hop is given up if its ends relax to other places, if over 0.12 eV/Å is left on its top image, or if an atom jumps over 2.2 Å between images. In a larger cell BFGS relaxes each form and saddle to 0.01 eV/Å or for 110 steps, with a saddle kept from moving along its band. Any band still running 120 minutes into the search is stopped, and so is any relaxation at 180 minutes.", "Fixed settings of DFT's correction of a hop: it takes up to 10 quasi-Newton steps, which start from the potential's force constants and move no atom over 0.2 Å. They end once the next is predicted to change the energy by under 0.02 eV, or 0.06 after the last that is allowed, and that change is added. A saddle whose first forces reach 0.15 eV/Å (rms) is also tested by a step off it, if any step is left.", "The remaining notes are on the crystal's structure and ground state.", "The gap in r²SCAN is typically 20 to 30% too narrow, by our tests."], "caution": "Some of these results are doubtful; see the notes after them.", "values": {"barrier_eV": 0.91, "path_crosses_the_crystal": "along a", "hops_calculated_in_DFT": [{"between": "two Zn sites", "length_Å": 3.05, "direction": "along ⟨210⟩", "saddle_above_the_lowest_form_eV": 0.91}, {"between": "two Zn sites", "length_Å": 3.08, "saddle_above_the_lowest_form_eV": 1.1}], "neighbours_of_the_moving_ion": {"at_the_limiting_saddle": "1 N at 1.87 Å, 4 more N at 2.25 to 2.41 Å and 2 Si at 2.51 to 2.68 Å", "nearest_other_atom_there": "N at 2.82 Å", "nearest_N_there_had_they_not_moved": "1.74 Å", "nearest_N_when_it_is_on_its_lattice_site": "4 at 2.04 Å"}, "size_correction_in_the_barrier_eV": -0.09, "by_the_learned_potential_alone": {"barrier_eV": 0.89, "energies_along_the_limiting_hop_without_size_correction_eV": [0.0, 0.38, 0.81, 0.98, 0.7, 0.29, 0.0], "limiting_hop_bows_by_Å": 0.4}}, "structure": {"cell": {"a": 5.235, "b": 6.254, "c": 5.022}, "sites": [["Zn", "4a", 0.0836, 0.1245, 0], ["Si", "4a", 0.0727, 0.6251, 0.001], ["N", "4a", 0.0555, 0.5988, 0.3469], ["N", "4a", 0.1077, 0.1519, 0.4055]], "relaxed_in": "r²SCAN", "starting_structure": "a calculated one from the Materials Project"}, "ground_state": {"method": "r²SCAN", "program": "dft", "energy_above_hull_meV_per_atom": 0, "magnetic_order": "none"}, "notes_on_the_results": {"notes": ["For the lowest vacancy, the limiting saddle and the other saddle, DFT's energy is that of a structure which the potential relaxed and DFT didn't, since DFT's forces on it were already small.", "On the potential's vacancy and saddle, r²SCAN found forces of 0.09 eV/Å (rms), so small that the energy to be gained by relaxing was only estimated.", "Joining hops into one network in all three directions takes 1.10 eV, by a calculation that rests partly on structures which only the potential relaxed.", "In the supercell the potential has 0.98 eV for the saddle that limits its own easiest path, and on the same structures, with no atom moved, a second potential, PET-OMat, has 0.99 eV.", "The search follows a limited number of forms and hops, and can miss a lower path. Of 4 candidate hops, 2 were followed to a saddle."]}, "run_times": {"this_property": ["The learned potential PET-MAD, relaxations and nudged elastic bands for a vacancy's hops (63 atoms, at least 2 paths, minima and saddles relaxed again with 255 atoms): 96 s on 16 vCPUs (Intel Xeon).", "The learned potential PET-MAD, finite-difference Hessian to precondition DFT's steps, 3 runs (63 atoms): 40 to 44 s each on 4 vCPUs (AMD EPYC), summing to 2.1 min.", "r²SCAN single point, 3 runs (63 atoms, 1 k-point, charged cell): 7 to 8 s each on 4 vCPUs (AMD EPYC), summing to 23 s.", "Together these used 36 vCPU-minutes."]}}